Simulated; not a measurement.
{"material": "amorphous SiO₂/largely crystalline HfO₂ with an oxide layer of 75% Ca and 25% W", "family": "dipole layers between amorphous silica and largely crystalline hafnia", "design": {"dopant": "W", "codopant": "Ca", "share": 75}, "added_cations_1e14_per_cm2": {"Ca": 5.44, "W": 1.81}, "method": "Learned potentials made this structure. NEP89 quenched the two films, and PET-MAD relaxed them, and then, with every mass set to 25 u, melted the middle of the stack at 5000 K, held it at 3200 K for 4.5 ps, cooled it to 1400 K in 9 ps and then to 100 K, and relaxed it. r²SCAN at 500 eV (PAW, Γ point, dipole correction) then relaxed it for up to 12 steps, towards 0.12 eV/Å. Atoms tagged 0 stayed where the potentials put them, and those tagged 2 moved as one body. The undoped stacks' and crystalline oxides' values were calculated beforehand in the DFT code, with the same PAW files. A threshold shift is the vacuum step of a blank, which is the same stack with a layer of HfO₂, less this stack's.", "check_against_measurements": "This method missed its check: for six elements, differences between mean shifts were 0.32 V off, where 0.25 was allowed and predicting no change gives 0.44. That supports a large change's direction, and not its size. The other quantities are unchecked. No measured shift was compared for Ca. No measured shift was compared for W.", "limits": "There is no silicon channel, gate metal or fixed charge, and the layer was put at the interface by hand. The potentials have no explicit long-range electrostatics. PET-MAD's energies favour large dipoles more than r²SCAN's do, so it probably exaggerates differences between layers. The slab's free faces can set its gap. The melt's height is fixed by an assumed volume for each oxide, which the added thickness mostly repeats.", "note": "This is one small glass. Its step scatters from glass to glass by 0.6 to 1.2 V, depending on the layer, so only the mean of many is a prediction. A state's shares are as the DFT code divides it among the atoms, and another division would give other shares.", "zero_of_the_shifts": "The blank only adds HfO₂ to HfO₂, which should shift nothing, yet its vacuum step lies 0.26 ± 0.05 V from that of the stack with no layer, for an unknown cause. So the zero of these shifts is unsure by about that much, and those from the blank were mostly more negative than the measured ones.", "threshold_shift_of_all_cells_V": {"mean": -0.67, "standard_error": 0.084, "cells": 128, "mean_from_the_stack_with_no_layer": -0.406}, "r2SCAN": {"vacuum_step_hafnia_less_silica_eV": -2.05, "slab_gap_eV": 3.056, "highest_filled_state_shares": {"Si": 0.05, "O": 0.93, "Hf": 0.0, "Ca": 0.02, "W": 0.0}, "lowest_empty_state_shares": {"Si": 0.01, "O": 0.4, "Hf": 0.02, "Ca": 0.01, "W": 0.56}, "threshold_shift_V": 0.267, "largest_force_left_eV_per_angstrom": 0.272, "dopants": {"Ca": {"effective_coordination_number": 5.13, "oxygen_bond_angstrom": 2.382, "share_of_its_oxygens_on_Si": 0.48, "share_of_its_oxygens_on_Hf": 0.59}, "W": {"effective_coordination_number": 4.95, "oxygen_bond_angstrom": 1.876, "share_of_its_oxygens_on_Si": 0.27, "share_of_its_oxygens_on_Hf": 0.55}}, "Si_O_Si_bridges": 40, "oxygens_on_one_Si": 16, "O_O_bonds": 0}, "structure_from_the_learned_potentials": {"cell_angstrom": [10.5, 10.5, 29.0], "elements": "Si Si Si O O Si O Si O O O O O Si O Si O Si O O O Si O O Si O O O O O Si Si Si O Si Si O Si O O O O Si O Si O O O O O Si Si O O O Si Si O O O Si O O Si O O O O O O O O O O Hf O Hf Hf Hf O O Hf O O O O O O Hf Hf O Hf Hf O O Hf Hf O O Hf Hf Hf O O O Hf O Hf O Hf Hf O O O O O Hf O O Hf O O O O O O O O O O Hf O O O O O Hf O O Hf O O O Hf Ca Ca O O Ca O O O W Ca O O Ca W O O Ca O O O", "tags": "01111111100001010101110111110010001100111110011111000000000100001001011121112222112112211221212212122121211122121112112211112121121122212122222111111111111111111111", "positions_angstrom": [[6.223, 4.49, 6.552], [6.601, 4.265, 9.675], [8.765, 2.35, 10.665], [2.811, 4.737, 10.813], [7.074, 7.518, 14.963], [1.401, 5.51, 10.715], [0.826, 5.125, 9.261], [0.327, 8.279, 13.151], [0.626, 5.254, 12.088], [4.187, 0.811, 5.902], [7.568, 8.087, 6.003], [6.368, 3.982, 8.08], [7.666, 4.291, 5.804], [6.823, 9.201, 14.974], [9.73, 7.758, 7.484], [4.395, 5.562, 13.874], [4.166, 2.169, 8.096], [9.612, 3.277, 15.661], [9.373, 4.705, 7.739], [9.179, 1.643, 12.001], [2.942, 4.9, 14.094], [3.58, 10.468, 11.548], [4.89, 8.663, 6.357], [1.768, 7.577, 13.567], [6.421, 9.371, 11.947], [7.156, 5.794, 9.864], [0.007, 9.484, 14.148], [6.947, 10.407, 10.838], [3.679, 10.112, 8.195], [10.27, 10.38, 7.212], [7.481, 0.142, 9.317], [9.988, 9.17, 8.226], [6.169, 7.696, 6.812], [6.127, 0.39, 8.377], [6.207, 7.109, 9.836], [4.262, 5.369, 10.856], [9.416, 6.224, 5.455], [9.2, 7.764, 5.95], [9.979, 3.265, 10.128], [4.526, 6.948, 14.799], [4.83, 9.637, 12.281], [0.331, 8.846, 11.586], [1.437, 8.598, 10.364], [8.571, 9.499, 8.903], [10.389, 3.931, 8.751], [6.592, 7.931, 11.193], [8.381, 1.459, 9.346], [7.502, 3.386, 10.68], [1.784, 7.057, 10.465], [9.854, 4.454, 14.548], [9.216, 4.729, 6.108], [3.746, 9.859, 6.575], [6.428, 7.874, 8.436], [5.076, 3.48, 5.947], [2.205, 9.547, 6.035], [0.645, 10.102, 5.879], [0.906, 2.618, 6.209], [0.977, 9.071, 8.846], [0.717, 1.18, 5.407], [5.176, 4.129, 10.413], [3.995, 2.358, 6.476], [5.842, 6.102, 6.514], [2.51, 2.918, 6.084], [4.596, 0.791, 8.858], [4.293, 0.941, 10.443], [0.59, 2.769, 7.829], [10.373, 3.712, 5.533], [2.782, 9.39, 10.665], [10.183, 8.895, 5.184], [7.187, 9.491, 13.372], [5.816, 4.838, 14.288], [5.366, 9.771, 15.33], [9.777, 4.674, 21.994], [4.303, 3.33, 19.759], [9.792, 7.46, 19.67], [0.933, 6.03, 16.12], [1.028, 0.538, 22.287], [6.277, 8.447, 23.384], [2.773, 3.2, 23.386], [6.277, 9.921, 21.995], [4.561, 6.063, 20.204], [8.039, 4.852, 18.327], [6.276, 1.948, 21.801], [9.626, 6.17, 18.118], [9.761, 3.801, 17.247], [4.525, 1.904, 23.759], [1.026, 1.909, 23.759], [8.04, 0.817, 20.097], [6.245, 1.98, 19.604], [9.776, 3.202, 23.386], [2.778, 9.924, 22.001], [9.836, 2.18, 19.722], [6.273, 3.199, 23.386], [3.544, 1.767, 15.446], [1.027, 7.157, 23.76], [9.78, 8.451, 23.388], [2.696, 2.175, 19.78], [2.777, 1.951, 21.801], [4.538, 0.885, 20.134], [4.526, 0.537, 22.286], [4.524, 5.785, 22.28], [8.21, 10.215, 18.1], [6.28, 7.197, 21.797], [2.829, 5.874, 18.323], [8.022, 1.904, 23.758], [1.056, 5.636, 14.077], [4.576, 8.545, 19.688], [0.955, 5.092, 17.898], [8.027, 7.154, 23.753], [1.026, 5.79, 22.284], [6.211, 7.486, 19.77], [1.022, 4.351, 23.813], [4.728, 5.038, 16.546], [0.914, 6.116, 19.967], [8.067, 6.097, 20.144], [4.525, 4.345, 23.807], [1.089, 9.989, 18.438], [1.007, 8.627, 20.002], [9.782, 1.953, 21.803], [2.777, 8.449, 23.386], [2.572, 8.722, 18.018], [1.449, 0.051, 16.314], [0.995, 3.347, 19.529], [6.435, 0.694, 18.048], [8.025, 4.346, 23.809], [9.861, 0.93, 18.139], [9.779, 9.923, 22.0], [9.951, 8.851, 17.987], [8.24, 3.359, 19.652], [6.276, 4.671, 21.994], [2.751, 7.482, 19.631], [9.83, 7.052, 13.654], [4.528, 7.152, 23.753], [2.775, 7.2, 21.799], [9.787, 7.203, 21.8], [6.236, 3.459, 18.113], [8.025, 5.786, 22.282], [1.063, 0.784, 20.155], [2.773, 4.673, 21.998], [8.026, 0.535, 22.286], [4.529, 9.594, 23.811], [8.025, 9.595, 23.812], [1.029, 9.599, 23.816], [4.585, 4.85, 18.566], [4.535, 9.904, 17.781], [6.098, 3.045, 15.806], [6.3, 5.997, 18.35], [8.213, 2.562, 15.475], [0.328, 0.976, 13.212], [2.128, 3.43, 17.212], [2.649, 0.441, 12.754], [2.698, 1.067, 18.089], [2.058, 1.79, 16.335], [9.772, 7.989, 15.874], [4.594, 5.969, 12.322], [7.484, 5.406, 16.283], [8.024, 5.585, 13.745], [5.893, 6.438, 16.157], [4.653, 6.624, 9.882], [0.515, 2.335, 15.327], [3.449, 9.144, 14.278], [7.818, 8.632, 19.336], [7.947, 9.618, 16.121], [5.577, 7.879, 17.141]]}, "structure_after_r2SCAN": {"cell_angstrom": [10.5, 10.5, 29.0], "elements": "Si Si Si O O Si O Si O O O O O Si O Si O Si O O O Si O O Si O O O O O Si Si Si O Si Si O Si O O O O Si O Si O O O O O Si Si O O O Si Si O O O Si O O Si O O O O O O O O O O Hf O Hf Hf Hf O O Hf O O O O O O Hf Hf O Hf Hf O O Hf Hf O O Hf Hf Hf O O O Hf O Hf O Hf Hf O O O O O Hf O O Hf O O O O O O O O O O Hf O O O O O Hf O O Hf O O O Hf Ca Ca O O Ca O O O W Ca O O Ca W O O Ca O O O", "tags": "01111111100001010101110111110010001100111110011111000000000100001001011121112222112112211221212212122121211122121112112211112121121122212122222111111111111111111111", "positions_angstrom": [[6.223, 4.49, 6.552], [6.61, 4.251, 9.676], [8.79, 2.339, 10.644], [2.793, 4.683, 10.684], [7.09, 7.616, 14.747], [1.414, 5.518, 10.622], [0.806, 5.166, 9.187], [0.307, 8.292, 13.082], [0.596, 5.23, 11.964], [4.187, 0.811, 5.902], [7.568, 8.087, 6.003], [6.368, 3.982, 8.08], [7.666, 4.291, 5.804], [6.793, 9.29, 14.776], [9.73, 7.758, 7.484], [4.445, 5.634, 13.698], [4.166, 2.169, 8.096], [9.717, 3.376, 15.495], [9.373, 4.705, 7.739], [9.201, 1.626, 11.976], [3.002, 4.939, 13.952], [3.565, 10.504, 11.512], [4.89, 8.663, 6.357], [1.751, 7.572, 13.453], [6.379, 9.406, 11.85], [7.156, 5.785, 9.918], [-0.007, 9.444, 14.138], [6.933, 10.444, 10.775], [3.679, 10.112, 8.195], [10.27, 10.38, 7.212], [7.494, 0.162, 9.273], [9.988, 9.17, 8.226], [6.169, 7.696, 6.812], [6.127, 0.39, 8.377], [6.182, 7.087, 9.802], [4.23, 5.343, 10.739], [9.416, 6.224, 5.455], [9.2, 7.764, 5.95], [9.997, 3.278, 10.135], [4.585, 7.033, 14.605], [4.809, 9.664, 12.225], [0.334, 8.885, 11.537], [1.454, 8.605, 10.342], [8.571, 9.499, 8.903], [10.389, 3.931, 8.751], [6.528, 7.939, 11.15], [8.394, 1.485, 9.307], [7.536, 3.396, 10.692], [1.824, 7.066, 10.452], [9.81, 4.512, 14.34], [9.216, 4.729, 6.108], [3.746, 9.859, 6.575], [6.428, 7.874, 8.436], [5.076, 3.48, 5.947], [2.205, 9.547, 6.035], [0.645, 10.102, 5.879], [0.906, 2.618, 6.209], [0.977, 9.071, 8.846], [0.717, 1.18, 5.407], [5.196, 4.099, 10.434], [3.995, 2.358, 6.476], [5.842, 6.102, 6.514], [2.51, 2.918, 6.084], [4.596, 0.791, 8.858], [4.286, 0.983, 10.43], [0.59, 2.769, 7.829], [10.373, 3.712, 5.533], [2.792, 9.403, 10.644], [10.183, 8.895, 5.184], [7.201, 9.601, 13.222], [5.926, 4.95, 13.964], [5.338, 9.841, 15.148], [9.775, 4.84, 21.572], [4.42, 3.464, 19.538], [9.748, 7.629, 19.279], [0.94, 5.962, 15.912], [1.026, 0.705, 21.866], [6.275, 8.613, 22.962], [2.771, 3.367, 22.965], [6.275, 10.087, 21.573], [4.523, 6.198, 19.768], [8.024, 4.936, 18.038], [6.274, 2.115, 21.38], [9.623, 6.292, 17.778], [9.799, 3.86, 17.098], [4.523, 2.07, 23.338], [1.025, 2.075, 23.338], [8.098, 0.933, 19.687], [6.244, 2.116, 19.213], [9.775, 3.369, 22.965], [2.776, 10.09, 21.579], [9.85, 2.318, 19.283], [6.272, 3.365, 22.964], [3.955, 2.291, 15.222], [1.025, 7.323, 23.338], [9.778, 8.618, 22.967], [2.762, 2.351, 19.329], [2.775, 2.117, 21.379], [4.506, 1.01, 19.688], [4.525, 0.703, 21.864], [4.522, 5.952, 21.858], [8.241, 10.352, 17.761], [6.278, 7.363, 21.376], [2.827, 6.078, 17.935], [8.021, 2.07, 23.336], [1.111, 5.643, 13.915], [4.573, 8.703, 19.348], [0.981, 5.19, 17.759], [8.026, 7.32, 23.331], [1.024, 5.956, 21.862], [6.176, 7.585, 19.304], [1.021, 4.517, 23.391], [4.806, 5.099, 16.162], [0.92, 6.272, 19.602], [8.046, 6.233, 19.741], [4.523, 4.511, 23.386], [1.09, 10.084, 18.11], [1.014, 8.792, 19.634], [9.781, 2.119, 21.381], [2.776, 8.616, 22.965], [2.572, 8.87, 17.602], [2.043, 0.353, 15.529], [0.974, 3.524, 19.22], [6.461, 0.802, 17.687], [8.023, 4.513, 23.387], [9.941, 1.022, 17.72], [9.777, 10.09, 21.578], [9.973, 8.956, 17.611], [8.201, 3.455, 19.352], [6.274, 4.837, 21.573], [2.803, 7.644, 19.239], [9.8, 7.053, 13.466], [4.526, 7.318, 23.331], [2.774, 7.367, 21.378], [9.786, 7.369, 21.379], [6.239, 3.518, 17.721], [8.024, 5.952, 21.86], [1.089, 0.958, 19.742], [2.772, 4.839, 21.576], [8.025, 0.702, 21.865], [4.527, 9.76, 23.39], [8.023, 9.762, 23.39], [1.027, 9.765, 23.395], [4.464, 4.855, 18.151], [4.579, 10.03, 17.443], [6.257, 3.086, 15.429], [6.247, 5.98, 18.0], [8.435, 2.471, 15.322], [0.353, 0.933, 13.207], [2.696, 3.523, 17.366], [2.628, 0.489, 12.7], [2.681, 1.097, 17.699], [2.43, 2.037, 16.009], [9.496, 7.765, 15.683], [4.492, 6.078, 12.15], [7.574, 5.497, 16.003], [8.12, 5.54, 13.159], [5.98, 6.515, 15.924], [4.653, 6.541, 9.711], [0.816, 2.72, 15.265], [3.354, 9.184, 14.207], [7.844, 8.733, 18.977], [7.941, 9.698, 15.868], [5.709, 7.967, 16.981]]}, "run_times": ["melt and quench of 2 cells with the learned potential PET-MAD, 64 runs (164 atoms): 2,000 to 4,723 s each on 4 vCPUs (AMD EPYC, Intel Xeon).", "r²SCAN relaxation, 128 runs (164 atoms): 108 to 701 s each on 16 vCPUs (AMD EPYC, Intel Xeon).", "HSE06 single point, 4 runs (164 atoms): 412 to 460 s each on 16 vCPUs (AMD EPYC)."]}